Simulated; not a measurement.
{"formula": "Na2HgO2", "space_group": "I4/mmm", "property": "electronic permittivity and Born charges", "method": {"name": "HSE06 perturbation theory, with the ions held, on the structure from r²SCAN", "program": "dft", "known_error": "In our tests of HSE06 on 19 crystals without moments, the electronic permittivity was typically 2% from the measured one, and at worst 35% too low."}, "notes": ["The indices and the reflectance, at normal incidence, hold well below the gap and above the vibrations, and the polarisability is by Clausius and Mossotti's relation. A single permittivity is a mean over directions, and the single index and the reflectance follow from the mean electronic permittivity. The principal indices are listed lowest first, and the birefringence is their spread.", "Tensors have x along a and y in the plane of a and b, and a Born tensor is that of the atom at its site's listed position, with a row for each direction of the field.", "The structure's stability wasn't tested in HSE06.", "The values leave out spin–orbit coupling.", "The remaining notes are on the crystal's structure and ground state.", "The gap in r²SCAN is typically 20 to 30% too narrow, by our tests."], "caution": "The crystal's structure or ground state is in some doubt; see the notes after the results.", "structure": {"cell": {"a": 3.388, "c": 13.296}, "sites": [["Na", "4e", 0, 0, 0.3229], ["Hg", "2a", 0, 0, 0], ["O", "4e", 0, 0, 0.1487]], "relaxed_in": "r²SCAN", "starting_structure": "a measured one from the Crystallography Open Database"}, "values": {"electronic_permittivity": 3.27, "refractive_index": 1.81, "principal_refractive_indices": [1.746, 1.746, 1.928], "birefringence": 0.182, "reflectance_below_the_gap": 0.083, "electronic_polarisability_Å3_per_formula_unit": 7.85, "electronic_permittivity_tensor": [[3.05, 0, 0], [0, 3.05, 0], [0, 0, 3.72]], "born_charges_e": [{"site": "Na", "mean": 1.13, "tensor": [[1.05, 0, 0], [0, 1.05, 0], [0, 0, 1.3]]}, {"site": "Hg", "mean": 0.89, "tensor": [[0.3, 0, 0], [0, 0.3, 0], [0, 0, 2.06]]}, {"site": "O", "mean": -1.57, "tensor": [[-1.2, 0, 0], [0, -1.2, 0], [0, 0, -2.33]]}]}, "ground_state": {"method": "r²SCAN", "program": "dft", "energy_above_hull_meV_per_atom": 0, "magnetic_order": "none"}, "notes_on_the_results": {"notes": ["The remaining notes are on the crystal's structure and ground state.", "Learned potentials relaxed some other structures of this formula and put them higher, and DFT didn't calculate them, so one may still be lower."]}, "run_times": {"this_property": ["HSE06 single point (5 atoms, 64 k-points): 7 s on 16 vCPUs (AMD EPYC).", "HSE06 DFPT permittivity and Born charges with their ground state (5 atoms, 64 k-points, further k-points of its own for the field's response): 15 s on 16 vCPUs (AMD EPYC).", "Together these used 5.9 vCPU-minutes."]}}